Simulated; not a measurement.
{"formula": "In8Ga3Bi2", "space_group": "C2/m", "property": "Bader charges", "method": {"name": "r²SCAN, with Bader's analysis of the density", "program": "our DFT code", "known_error": "In our tests on over 100 crystals, our DFT code's and VASP's mean charges of an element differed by 0.01 e in the median, and by about 0.3 e at most, in perchlorates, where our DFT code's match a calculation with all the electrons."}, "notes": ["A Bader charge is not an oxidation state: in a salt it's usually smaller, and in an alloy it also counts how the atoms share the space.", "Our own script averages the atoms' charges, and gives any maximum of the density on a bond between two like atoms of a non-metal or metalloid to those atoms.", "Electrons between the atoms, as in an electride, count as an atom's unless the density has a maximum there.", "The values leave out spin–orbit coupling."], "structure": {"cell": {"a": 19.513, "b": 7.989, "c": 4.389, "beta": 88.31}, "sites": [["In", "4i", 0.1422, 0, 0.769], ["In", "4i", 0.4403, 0, 0.2337], ["In", "8j", 0.1434, 0.2862, 0.2496], ["Ga", "2a", 0, 0, 0], ["Ga", "4h", 0, 0.1914, 0.5], ["Bi", "4i", 0.2641, 0, 0.2843]], "relaxed_in": "r²SCAN", "starting_structure": "a calculated one from the Alexandria database"}, "values": {"mean_charges_e": {"In": 0.12, "Ga": -0.11, "Bi": -0.3}, "mean_basin_volumes_Å3": {"In": 26.1, "Ga": 21.6, "Bi": 34.2}}, "ground_state": {"method": "r²SCAN", "program": "our DFT code", "energy_above_hull_meV_per_atom": 88, "magnetic_order": "none"}, "run_times": {"this_property": ["Our DFT code, r²SCAN single point with Bader charges (13 atoms, 280 k-points): 10 s on 16 vCPUs (AMD EPYC)."]}}